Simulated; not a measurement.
{"step": "Ru(C2H5)Cp(CO)2* → Ru(CH3CH)Cp(CO)2* + H*", "covered_by": "NH*, 6 in the cell, or 3.8 a nm²", "abbreviations": {"Cp": "cyclopentadienyl, C5H5"}, "face": "Ru(0001)", "about": "Part of a network of reactions for the thermal atomic layer deposition of Ru on itself. The slab was cut from the crystal at rev-vdW-DF2's lattice (a = 2.711, c = 4.276 Å), and is 6.4 Å thick, with its lowest 50% of atoms held. In rev-vdW-DF2's tests of this slab with Cl, CO and an adatom, a finer k-mesh than the energies' moved an energy of adsorption by up to 0.01 eV (0.5%), a wider cell (where the site was the same) by 0.01 eV (0.6%), and more held layers by 0.07 eV (3.3%), where the percentages are of those energies' mean size.", "method": "Plane-wave PAW DFT in our DFT code. rev-vdW-DF2 made the structures and vibrations, from starts that learned potentials proposed, and r²SCAN+rVV10, optB88-vdW and RPBE are single points on those structures. optB88-vdW is close kin to rev-vdW-DF2, so their agreement shows little. RPBE has no dispersion, so it binds large fragments too weakly, to the slab and to each other. A star marks what is adsorbed. Energies are electronic, with no zero-point energy unless they say so. PET-MAD ran with D3 dispersion. The slab is Ru100, with its lowest 50 atoms held, in a cell of 1.59 nm² by 25 Å, with a dipole correction. Its k-mesh is 2×2 shifted for structures and 3×3 shifted for energies, which are extrapolated from a Gaussian smearing of 0.2 eV. Each energy had a search for lower electronic states. rev-vdW-DF2's also tested for a magnet, and the other methods have spin only where it found one. In a bond or a structure the slab's atoms are marked (s) and the layer's (l), and z is from the slab's highest atom under the layer alone. Atoms count as bonded within 1.22 times the sum of their covalent radii plus 0.1 Å, and hollows of different stacking aren't told apart. Wavenumbers are with the slab held still, so by the reduced mass the stretch of a bond to one of its atoms is too low, by up to about half where that atom is much the lighter. The layer is held still too, so the stretch of a heavy atom's bond to one of its light atoms can be several times too low. The layer's copies are spectators, and whatever the equation names is added to them. Every structure has that same count, which stay whole on the slab but are arranged anew, and its energy is taken against the layer alone, as its own search arranged it, which needn't be the lowest way. What is added can squeeze the spectators into the rest of a small cell, which can cost more than on a wide face at this coverage. Only a metal atom that is added, bare or in a complex, may bond to spectators, and not if one of its ligands is their like. Any other bond to one counts as another species, and so as another step. Whether such a layer would form, or last at a process's temperature, isn't tested here. Each reactant and product is at its lowest found, in a cell of its own with the whole layer. But Ru(C2H5)Cp(CO)2* was sought by landing the free molecule, so a lower form may lie behind a barrier. A path may pass through such a form, and the values still count from the given one.", "the_layer_alone_in_rev-vdW-DF2": {"copies_by_their_bonds": {"N to 3 Ru": 6}}, "search": "The learned potential PET-MAD began 18 scans and 40 guesses with the bonds half made, tried tops in 64 further arrangements of the spectators, and refined the lowest. DFT tried 3 of its lowest paths, and a lower one may exist. Moves between sites, of the spectators too, are taken to be faster than the step.", "known_errors": ["Against 15 barriers of small molecules on Ru, Rh, Ir and NiAl, derived from measurements (three are those of functionals that match molecular beams, one of them RPBE), the mean absolute error was 0.41 eV (46% of the mean size) in rev-vdW-DF2, 0.50 (55%) in r²SCAN+rVV10, 0.35 (39%) in optB88-vdW and 0.16 (18%) in RPBE. On average rev-vdW-DF2 put the 7 from the gas 0.56 eV (77%) too low, the 5 splittings on the surface 0.29 eV (31%) too low and the 3 recombinations 0.28 eV (22%) too high. In rev-vdW-DF2, 29 differences between them of over 0.2 eV (0.87 on average) were 58% off, and 86% had the right sign. So rev-vdW-DF2 missed our pass mark (0.2 eV and 25%, with differences under 50% off and 85% right in sign). RPBE met it. Trends between faces are barely tested. No measured case had a halogen, a precursor or a large ligand, or was on Mo or a silicide.", "In all 26 whole reactions that were checked against tabulated enthalpies (of metal halides, carbonyls and RuO₄), all four methods put the way from the gaseous precursor to the film too far uphill, by a mean 1.6 to 1.9 eV a molecule (47% to 57% of the mean size). Their spread doesn't show this error, and how it's shared among the steps is unknown.", "That check is of clean faces. Among spectators only two values were checked, water's binding among O on Ru and CO's barrier to burning among O on Rh (with 0.44 of a layer, against the measured 0.5), and the mean absolute error was 0.18 eV (20% of the mean size) in rev-vdW-DF2, 0.33 (37%) in r²SCAN+rVV10, 0.18 (21%) in optB88-vdW and 0.27 (30%) in RPBE. These are too few for a pass.", "A lower arrangement may exist. A fragment that is no step's reactant has seldom had such a start.", "Of 161 random states and tops on covered faces, a search twice as long from another seed found one lower by over 0.1 eV for 29 (18%), by 1.12 eV at most, and only a higher one for 25. It found one for 1 of the 2 that had none.", "In 14 random cases with no spin in the narrower cells, VASP's r²SCAN+rVV10 gave the saddles' heights over their two ends within 0.008 eV of this program's on average (1.0% of their mean size), and 0.04 eV at worst."], "outcome": "The top is a saddle that was converged on DFT's forces, with a negative curvature along its mode. DFT relaxations from its two sides gave the structures before and after it. Those could stop at 0.05 eV/Å, so either may be a shelf and no true minimum.", "top_above_the_reactants_eV": {"covered": {"rev-vdW-DF2": 0.63, "r²SCAN+rVV10": 0.61, "optB88-vdW": 0.74, "RPBE": 0.68, "range": "0.13 eV, 20% of their mean size (0.13 eV without RPBE)"}, "clean": {"rev-vdW-DF2": 0.29, "r²SCAN+rVV10": 0.25, "optB88-vdW": 0.35, "RPBE": 0.46}}, "top_above_the_free_molecule_eV": {"covered": {"rev-vdW-DF2": -1.71, "r²SCAN+rVV10": -2.14, "optB88-vdW": -1.51, "RPBE": 0.97, "range": "3.11 eV, 197% of their mean size (0.63 eV without RPBE)", "signs": "differ, but only by RPBE's"}, "clean": {"rev-vdW-DF2": -2.53, "r²SCAN+rVV10": -3.06, "optB88-vdW": -2.29, "RPBE": 0.12}}, "rise_of_the_top_from_the_clean_face_eV": {"rev-vdW-DF2": 0.82, "r²SCAN+rVV10": 0.92, "optB88-vdW": 0.79, "RPBE": 0.85, "range": "0.13 eV, 15% of their mean size (0.13 eV without RPBE)", "signs": "agree"}, "entrance": "PET-MAD pressed the molecule through the layer onto the slab and lifted it off in several ways, and DFT relaxed only the highest point of the lowest one or two, with the height of its centre held and springs that keep its bonds from stretching far, which can raise it. A point whose layer then moved by over 0.8 Å is passed over, so the easiest way in may be lower. It lay 3.7 Å from the slab, and at -0.41 eV against the free molecule in rev-vdW-DF2. So no clear barrier over the gas was seen, but the potential may hide one further in.", "rates": {"about": "By transition-state theory, at kT/h over the highest in free energy of the top and the two sides, with no tunnelling, diffusion or count of equivalent paths. Where two fragments meet, a constant is per site, and is to be multiplied by both coverages. The adsorbate's atoms vibrate harmonically on a rigid slab, with imaginary modes and those under 50 cm⁻¹ raised to that, which understates the entropy of what is loosely bound. They leave out the layer's own vibrations and the entropy of its arrangements. The products apart have no energy here, so no rise to them is counted.", "°C": [200, 300, 400], "forward": {"rev-vdW-DF2_zero_point_change_to_the_top_eV": -0.17, "rev-vdW-DF2_prefactor_over_the_top_at_300_°C_per_s": "1.4e+13", "log10_rate_constant_per_s": {"rev-vdW-DF2": [8.2, 9.1, 9.8], "r²SCAN+rVV10": [8.4, 9.3, 9.9], "optB88-vdW": [7.0, 8.2, 9.0], "RPBE": [7.7, 8.7, 9.5], "range": [1.4, 1.1, 0.9], "range_without_RPBE": [1.4, 1.1, 0.9]}}, "from_the_gas": {"about": "Of an ideal gas that is trapped at every collision, and then either leaves or takes this step, on 15 sites a nm². It assumes a free way to where the path begins, which may be a ready hole in the layer, so the real chance may be orders of magnitude lower.", "collisions_per_site_and_s_at_10_Pa": [5100.0, 4600.0, 4300.0], "log10_chance_per_collision_if_the_way_in_is_free": {"rev-vdW-DF2": [0.0, 0.0, 0.0], "r²SCAN+rVV10": [0.0, 0.0, 0.0], "optB88-vdW": [0.0, 0.0, 0.0], "RPBE": [-15.3, -13.7, -12.5], "range": [15.3, 13.7, 12.5], "range_without_RPBE": [0.0, 0.0, 0.0]}}}, "in_rev-vdW-DF2": {"apart": {"Ru(C2H5)Cp(CO)2*": "Ru to 2 Ru; C to 3 Ru; O to 1 Ru (×2); C to 2 Ru"}, "along_the_path": {"before": {"eV_against_the_top_on_the_structures_mesh": -0.32, "parting_C2–H3_Å": 1.1, "bonded": "Ru to 3 Ru; C to 3 Ru; O to 1 Ru; C to 1 Ru"}, "top": {"eV_against_the_top_on_the_structures_mesh": 0.0, "parting_C2–H3_Å": 1.48, "bonded": "Ru to 3 Ru; C to 1 Ru (×2); H to 1 Ru; C to 3 Ru; O to 1 Ru"}, "after": {"eV_against_the_top_on_the_structures_mesh": -0.35, "parting_C2–H3_Å": 2.25, "bonded": "Ru to 3 Ru; C to 1 Ru (×2); H to 3 Ru; C to 3 Ru; O to 1 Ru"}}, "at_the_top": {"bonds_to_the_slab_Å": {"Ru1–Ru(s)": [2.69, 2.8, 2.87], "C2–Ru(s)": [2.22], "H3–Ru(s)": [1.72], "C19–Ru(s)": [2.02, 2.17, 2.18], "O20–Ru(s)": [2.23], "C21–Ru(s)": [1.95]}, "own_bonds_Å": {"Ru1–C2": 2.16, "C2–C5": 1.52, "Ru1–C9": 2.22, "Ru1–C11": 2.27, "C9–C11": 1.43, "Ru1–C13": 2.3, "C11–C13": 1.42, "Ru1–C15": 2.3, "C13–C15": 1.43, "Ru1–C17": 2.24, "C9–C17": 1.44, "C15–C17": 1.42, "Ru1–C19": 2.17, "C19–O20": 1.26, "Ru1–C21": 2.07, "C21–O22": 1.22}, "bader_charge_e": -0.98, "bader_charges_e": {"Ru1": 0.66, "C2": -0.26, "C5": 0.02, "C9": -0.1, "C11": -0.08, "C13": -0.08, "C15": -0.1, "C17": -0.1, "C19": 0.32, "O20": -1.07, "C21": 0.59, "O22": -1.13}, "work_function_eV": {"the_layer_alone": 4.18, "with_it": 3.63}, "wavenumbers_cm-1": "777i 39 50 67 80 110 132 142 154 175 195 216 244 268 287 295 316 331 336 347 373 393 412 487 505 512 553 568 577 792 807 812 814 830 889 898 949 983 987 996 1033 1039 1044 1079 1105 1242 1253 1334 1342 1349 1353 1401 1402 1411 1413 1553 1630 2886 2938 2944 2960 3108 3136 3142 3151 3158", "to_the_nearest_spectators_Å": ["H3–N(l) 2.95", "H8–H(l) 3.03", "H14–H(l) 3.37"], "structure_Å": "Ru1 0.00 0.00 2.28; C2 0.26 -2.14 2.36; H3 -0.13 -3.15 1.36; H4 -0.62 -2.48 2.95; C5 1.53 -2.70 2.97; H6 1.62 -2.37 4.02; H7 2.45 -2.38 2.44; H8 1.53 -3.80 2.97; C9 0.71 0.48 4.32; H10 1.64 0.06 4.70; C11 -0.60 -0.08 4.46; H12 -0.85 -1.02 4.95; C13 -1.52 0.78 3.81; H14 -2.59 0.60 3.69; C15 -0.80 1.90 3.29; H16 -1.23 2.74 2.73; C17 0.58 1.71 3.60; H18 1.39 2.37 3.30; C19 -1.74 -0.89 1.34; O20 -2.62 -1.46 2.04; C21 1.97 0.17 1.66; O22 3.06 0.23 2.21; Ru(s) 1.18 0.51 -0.09; Ru(s) -0.16 -1.87 0.20; Ru(s) -1.58 0.57 -0.05; Ru(s) -2.97 -1.90 -0.13; N(l) -1.49 -5.76 1.18; H(l) 3.75 -5.69 2.16; H(l) -5.52 1.35 2.19"}}, "notes": ["In RPBE the reactant lies above the free molecule at this structure, so barriers and rates from that state mean little there."], "run_times": ["a search for a fragment's layers with the learned potential PET-MAD (162 atoms): 2,599 s on 16 vCPUs (AMD EPYC).", "anneals by molecular dynamics, and relaxations with a learned potential, and not DFT (112 atoms): 93 s on one shared H100.", "relaxations with a learned potential, and not DFT (112 atoms): 1 s on one shared H100.", "rev-vdW-DF2 relaxation of a slab in our DFT code, 4 runs (112 atoms): 84 to 139 s each on 16 vCPUs (AMD EPYC).", "rev-vdW-DF2 single point on a slab in our DFT code, with a search for lower electronic states, 4 runs (112 to 134 atoms): 97 to 1,168 s each on 16 vCPUs (AMD EPYC).", "a search for a fragment's poses with the learned potential PET-MAD (122 atoms): 853 s on 16 vCPUs (AMD EPYC).", "a search for a step's saddles with the learned potential PET-MAD, 2 runs (122 to 134 atoms): 902 to 2,611 s each on 16 vCPUs (AMD EPYC).", "a search for a fragment's poses among spectators with the learned potential PET-MAD (134 atoms): 1,417 s on 16 vCPUs (AMD EPYC).", "rev-vdW-DF2 search for a saddle and its ends in our DFT code, with the learned potential PET-MAD choosing the steps (134 atoms): 3,386 s on 16 vCPUs (AMD EPYC).", "r²SCAN+rVV10 single point on a slab in our DFT code, with a search for lower electronic states, 2 runs (112 to 134 atoms): 404 to 444 s each on 16 vCPUs (AMD EPYC).", "optB88-vdW single point on a slab in our DFT code, with a search for lower electronic states, 2 runs (112 to 134 atoms): 148 to 293 s each on 16 vCPUs (AMD EPYC, Intel Xeon).", "RPBE single point on a slab in our DFT code, with a search for lower electronic states, 2 runs (112 to 134 atoms): 122 to 201 s each on 16 vCPUs (AMD EPYC, Intel Xeon).", "rev-vdW-DF2 force constants of an adsorbate by finite differences in our DFT code, 4 runs (134 atoms): 1,583 to 2,098 s each on 16 vCPUs (AMD EPYC, Intel Xeon)."]}